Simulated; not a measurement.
{"formula": "LiPtGa2", "space_group": "Fm-3m", "property": "optical response and colour of a metal", "method": {"name": "r²SCAN", "program": "dft", "known_error": "In our tests on 21 metals, its reflectance near 633 nm missed the measured one by 4 percentage points in the median, but by 19 to 28 in copper, TiN and AuAl₂, and in an earlier test by 38 in VN."}, "notes": ["The spectrum is that of independent particles, without local fields or spin–orbit coupling. The free electrons' damping isn't calculated, but taken as 0.1 eV. The transitions between bands are smeared by 0.1 eV, and their lifetimes, which would smooth peaks and dips, are left out.", "A reflectance is a flat surface's at normal incidence, and the colour is that of its mirror reflection in daylight. They and ε are means over polarisations. The film is free-standing and has that mean ε, and the sunlight is AM1.5G. The sphere is far smaller than the wavelength, and a value for a range is a mean over photon energy. The dip is the lowest clear local minimum from 390 to 750 nm, and its place is only rough.", "The lowest plasmon is taken as the first energy at which ε₁ rises through zero with an ε₂ under 2, or under 5 if that zero is sharp. The strongest peak of energy loss can lie far higher. Over 8 eV ε₁ often grazes zero, so the plasmon can be many eV wide, and another zero could have counted. Its energy hasn't been tested against measurement."], "structure": {"cell": {"a": 6.103}, "sites": [["Li", "4a", 0, 0, 0], ["Pt", "4b", 0.5, 0.5, 0.5], ["Ga", "8c", 0.25, 0.25, 0.25]], "relaxed_in": "r²SCAN", "starting_structure": "a measured one from the Crystallography Open Database"}, "values": {"unscreened_plasma_energy_of_free_electrons_eV": 7.31, "lowest_plasmon_eV": 13.92, "interband_onset_eV": null, "reflectance_percent": {"450 nm": 43, "550 nm": 46, "633 nm": 58, "650 nm": 60}, "permittivity_at_633_nm": {"ε1": -6.1, "ε2": 10}, "dip_in_reflectance": {"wavelength_nm": 500, "reflectance_percent": 40}, "interband_ε2": {"0.5 eV": 30, "0.75 eV": 18, "1 eV": 15, "1.25 eV": 14, "1.5 eV": 12, "2 eV": 9.2, "3 eV": 11, "5 eV": 6.1}, "plasmonic_quality_−ε1/ε2_at_633_nm": 0.61, "colour_CIELAB": {"L*": 75, "a*": 9, "b*": 6, "C*": 11}, "sunlight_absorbed_by_an_opaque_piece_percent": 33, "daylight_through_a_10_nm_film_percent": 42, "absorption_of_a_small_sphere_in_water_um2_per_um3": {"400 to 700 nm": 23, "700 to 1350 nm": 4.8}, "mean_interband_ε2_from_800_to_2500_nm": 17}, "ground_state": {"method": "r²SCAN", "program": "dft", "energy_above_hull_meV_per_atom": 14, "magnetic_order": "none"}, "notes_on_the_results": {"notes": ["The mean ε₁ first rises through zero at 2.40 eV, but with an ε₂ of 9.2 that is too damped to count as a plasmon. The lowest zero that is sharp, or has little loss, is the plasmon at 13.92 eV.", "Up to 8 eV, the mean ε₂ of the transitions between bands has local peaks of 15 at 3.7 eV and 9.4 at 6.8 eV. It is already over 1 at 0.3 eV, the lowest energy that is looked at, so no onset is given. A clear window, in which it stays under 1 just above the plasmon, is looked for only where the plasmon lies under 5 eV.", "Between 0.5 and 5 eV, a small sphere of it in water absorbs with its most prominent peak at 2.24 eV, where its cross-section for each volume is 27 μm² per μm³ and ε is −2.2 + 8.8i. By 5 eV that cross-section has risen further, to 73. The sphere's plasmon needs ε₁ near −3.5 and a small ε₂."]}, "run_times": {"this_property": ["r²SCAN single point with independent-particle optics (4 atoms, 1,024 k-points, 24 empty bands): 56 s on 4 vCPUs (AMD EPYC)."]}}